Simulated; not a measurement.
{"fragment": "H", "formula": "H", "covered_by": "H*, 24 in the cell, or 17.1 a nm²", "face": "Al₃Ti(110)", "about": "Part of a network of reactions for the thermal atomic layer deposition of Al3Ti on itself. The slab was cut from the crystal at rev-vdW-DF2's lattice (a = 3.833, c = 8.610 Å), and is 8.1 Å thick, with its lowest 57% of atoms held and Al outermost. In rev-vdW-DF2 it had the lowest surface energy of 23 endings of 9 low-index faces that aren't polar, each in its smallest cell, at chemical potentials midway between those of the film's equilibria with its two neighbouring solids. In rev-vdW-DF2's tests of this slab with Cl, CO and an adatom, a finer k-mesh than the energies' moved an energy of adsorption by up to 0.03 eV (1.9%), a wider cell (where the site was the same) by 0.007 eV (0.5%), and more held layers by 0.07 eV (4.5%), where the percentages are of those energies' mean size.", "method": "Plane-wave PAW DFT in our DFT code. rev-vdW-DF2 made the structures and vibrations, from starts that learned potentials proposed, and r²SCAN+rVV10, optB88-vdW and RPBE are single points on those structures. optB88-vdW is close kin to rev-vdW-DF2, so their agreement shows little. RPBE has no dispersion, so it binds large fragments too weakly, to the slab and to each other. A star marks what is adsorbed. Energies are electronic, with no zero-point energy unless they say so. PET-MAD ran with D3 dispersion. The slab is Al66Ti18, with its lowest 48 atoms held, in a cell of 1.40 nm² by 22.5 Å, with a dipole correction. Its k-mesh is 2×2 shifted for structures and 3×3 shifted for energies, which are extrapolated from a Gaussian smearing of 0.2 eV. Each energy had a search for lower electronic states. rev-vdW-DF2's also tested for a magnet, and the other methods have spin only where it found one. In a bond or a structure the slab's atoms are marked (s) and the layer's (l), and z is from the slab's highest atom under the layer alone. Atoms count as bonded within 1.22 times the sum of their covalent radii plus 0.1 Å, and hollows of different stacking aren't told apart. Wavenumbers are with the slab held still, so by the reduced mass the stretch of a bond to one of its atoms is too low, by up to about half where that atom is much the lighter. The layer is held still too, so the stretch of a heavy atom's bond to one of its light atoms can be several times too low. The layer's copies are spectators, and whatever the equation names is added to them. Every structure has that same count, which stay whole on the slab but are arranged anew, and its energy is taken against the layer alone, as its own search arranged it, which needn't be the lowest way. What is added can squeeze the spectators into the rest of a small cell, which can cost more than on a wide face at this coverage. Only a metal atom that is added, bare or in a complex, may bond to spectators, and not if one of its ligands is their like. Any other bond to one counts as another species, and so as another step. Whether such a layer would form, or last at a process's temperature, isn't tested here.", "the_layer_alone_in_rev-vdW-DF2": {"copies_by_their_bonds": {"H to 2 Al": 11, "H to 1 Al and 1 Ti": 8, "H to 2 Al and 1 Ti": 5}}, "known_errors": ["Against 9 binding energies of H, O and small molecules on Ru, Rh and Ir, derived from measurements, the mean absolute error was 0.33 eV (29% of the mean size) in rev-vdW-DF2, 0.49 (43%) in r²SCAN+rVV10, 0.33 (29%) in optB88-vdW and 0.29 (25%) in RPBE. In rev-vdW-DF2, all of them were too strong. RPBE's error is mostly that of NH₃ and two alkanes, which it binds too weakly or not at all. In rev-vdW-DF2, 7 differences between them of over 0.2 eV (0.61 on average) were 25% off, and 100% had the right sign. So rev-vdW-DF2 missed our pass mark (0.2 eV and 25%, with differences under 50% off and 85% right in sign). Trends between faces are barely tested. No measured case had a halogen, a precursor or a large ligand, or was on Mo or a compound.", "That check is of clean faces. Among spectators only two values were checked, water's binding among O on Ru and CO's barrier to burning among O on Rh (with 0.44 of a layer, against the measured 0.5), and the mean absolute error was 0.18 eV (20% of the mean size) in rev-vdW-DF2, 0.33 (37%) in r²SCAN+rVV10, 0.18 (21%) in optB88-vdW and 0.27 (30%) in RPBE. These are too few for a pass.", "A lower arrangement may exist. A fragment that is no step's reactant has seldom had such a start.", "Of 161 random states and tops on covered faces, a search twice as long from another seed found one lower by over 0.1 eV for 29 (18%), by 1.12 eV at most, and only a higher one for 25. It found one for 1 of the 2 that had none.", "In 14 random cases with no spin in the narrower cells, VASP's r²SCAN+rVV10 gave the saddles' heights over their two ends within 0.008 eV of this program's on average (1.0% of their mean size), and 0.04 eV at worst."], "search": "The learned potential PET-MAD relaxed 68 starts, and then 32 changes to the lowest. Some were set aside, as one of the slab's atoms left its site (3 starts); a spectator rose out of contact with the slab (2 starts). Another learned potential relaxed the lowest again. DFT relaxed 7 of the proposed structures.", "reaction": "0.5 H2(g) → H*", "its_energy_eV": {"covered": {"rev-vdW-DF2": -0.04, "r²SCAN+rVV10": -0.09, "optB88-vdW": -0.03, "RPBE": 0.05, "range": "0.14 eV, of values near zero (0.06 eV without RPBE)", "signs": "differ, but only by RPBE's"}, "clean": {"rev-vdW-DF2": -0.15, "r²SCAN+rVV10": -0.18, "optB88-vdW": -0.14, "RPBE": 0.01}}, "rise_from_the_clean_face_eV": {"rev-vdW-DF2": 0.11, "r²SCAN+rVV10": 0.1, "optB88-vdW": 0.1, "RPBE": 0.04, "range": "0.07 eV, of values near zero (0.01 eV without RPBE)", "signs": "agree"}, "in_rev-vdW-DF2": {"bonded": "H to 2 Al", "bonded_on_the_clean_face": "H to 2 Al and 1 Ti", "bonds_to_the_slab_Å": {"H1–Al(s)": [1.78, 1.83]}, "bader_charge_e": -0.82, "work_function_eV": {"the_layer_alone": 4.11, "with_it": 4.13}, "wavenumbers_cm-1": "642 884 1199", "to_the_nearest_spectators_Å": ["H1–H(l) 2.30", "H1–H(l) 2.65", "H1–H(l) 2.86"], "structure_Å": "H1 0.00 0.00 0.92; Al(s) -1.41 0.49 -0.15; Al(s) 1.28 0.76 -0.06; H(l) 0.18 2.19 0.25; H(l) 2.42 -0.70 0.12; H(l) 1.13 -2.26 -0.41"}, "run_times": ["a search for a fragment's layers with the learned potential PET-MAD (117 atoms): 3,284 s on 16 vCPUs (AMD EPYC).", "anneals by molecular dynamics, and relaxations with a learned potential, and not DFT (108 atoms): 107 s on one shared H100.", "relaxations with a learned potential, and not DFT, 2 runs (108 to 109 atoms): 2 to 3 s each on one shared H100.", "rev-vdW-DF2 relaxation of a slab in our DFT code, 12 runs (108 to 109 atoms): 50 to 289 s each on 16 vCPUs (AMD EPYC, Intel Xeon).", "rev-vdW-DF2 single point on a slab in our DFT code, with a search for lower electronic states, 4 runs (108 to 109 atoms): 21 to 505 s each on 16 vCPUs (AMD EPYC, Intel Xeon).", "a search for a fragment's poses with the learned potential PET-MAD (85 atoms): 64 s on 16 vCPUs (Intel Xeon).", "a search for a fragment's poses among spectators with the learned potential PET-MAD (109 atoms): 353 s on 16 vCPUs (Intel Xeon).", "r²SCAN+rVV10 single point on a slab in our DFT code, with a search for lower electronic states, 2 runs (108 to 109 atoms): 110 to 302 s each on 16 vCPUs (AMD EPYC, Intel Xeon).", "optB88-vdW single point on a slab in our DFT code, with a search for lower electronic states, 2 runs (108 to 109 atoms): 44 to 74 s each on 16 vCPUs (AMD EPYC, Intel Xeon).", "RPBE single point on a slab in our DFT code, with a search for lower electronic states, 2 runs (108 to 109 atoms): 41 to 48 s each on 16 vCPUs (AMD EPYC, Intel Xeon).", "rev-vdW-DF2 force constants of an adsorbate by finite differences in our DFT code (109 atoms): 221 s on 16 vCPUs (Intel Xeon)."]}